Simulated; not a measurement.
{"formula": "Zr2PtGa2", "space_group": "C2/m", "property": "optical response and colour of a metal", "method": {"name": "r²SCAN", "program": "dft", "known_error": "In our tests on 21 metals, its reflectance near 633 nm missed the measured one by 4 percentage points in the median, but by 19 to 28 in copper, TiN and AuAl₂, and in an earlier test by 38 in VN."}, "notes": ["The spectrum is that of independent particles, without local fields or spin–orbit coupling. The free electrons' damping isn't calculated, but taken as 0.1 eV. The transitions between bands are smeared by 0.1 eV, and their lifetimes, which would smooth peaks and dips, are left out.", "A reflectance is a flat surface's at normal incidence, and the colour is that of its mirror reflection in daylight. They and ε are means over polarisations. The film is free-standing and has that mean ε, and the sunlight is AM1.5G. The sphere is far smaller than the wavelength, and a value for a range is a mean over photon energy.", "The lowest plasmon is taken as the first energy at which ε₁ rises through zero with an ε₂ under 2, or under 5 if that zero is sharp. The strongest peak of energy loss can lie far higher. Over 8 eV ε₁ often grazes zero, so the plasmon can be many eV wide, and another zero could have counted. Its energy hasn't been tested against measurement."], "structure": {"cell": {"a": 10.202, "b": 4.084, "c": 9.784, "beta": 116.03}, "sites": [["Zr", "4i", 0.0034, 0, 0.1789], ["Zr", "4i", 0.1824, 0, 0.6109], ["Pt", "4i", 0.285, 0, 0.1666], ["Ga", "4i", 0.3625, 0, 0.9454], ["Ga", "4i", 0.4619, 0, 0.6095]], "relaxed_in": "r²SCAN", "starting_structure": "a calculated one from the Alexandria database"}, "values": {"unscreened_plasma_energy_of_free_electrons_eV": 3.19, "least_unscreened_plasma_energy_over_polarisations_eV": 2.6, "polarisation_of_plasmon_and_onset": "in the direction in which the crystal conducts best", "lowest_plasmon_eV": 15.84, "interband_onset_eV": null, "reflectance_percent": {"450 nm": 44, "550 nm": 49, "633 nm": 51, "650 nm": 51}, "permittivity_at_633_nm": {"ε1": 1.1, "ε2": 18}, "interband_ε2": {"0.5 eV": 62, "0.75 eV": 46, "1 eV": 33, "1.25 eV": 26, "1.5 eV": 22, "2 eV": 18, "3 eV": 13, "5 eV": 10}, "colour_CIELAB": {"L*": 76, "a*": 0, "b*": 5, "C*": 5}, "sunlight_absorbed_by_an_opaque_piece_percent": 45, "daylight_through_a_10_nm_film_percent": 28, "width_of_hyperbolic_range_eV": 0.0, "absorption_of_a_small_sphere_in_water_um2_per_um3": {"400 to 700 nm": 16, "700 to 1350 nm": 5.9}, "mean_interband_ε2_from_800_to_2500_nm": 36}, "ground_state": {"method": "r²SCAN", "program": "dft", "energy_above_hull_meV_per_atom": 62, "magnetic_order": "none"}, "notes_on_the_results": {"notes": ["The free electrons' plasma energy is 3.19 eV (3.5 at 20° from a, 3.4 along b and 2.6 at 46° from c). The plasmon is given for light polarised in the direction in which the crystal conducts best. That polarisation's ε₁ first rises through zero at 1.78 eV, but with an ε₂ of 13 that is too damped to count as a plasmon. The lowest zero that is sharp, or has little loss, is the plasmon at 15.84 eV.", "For light polarised in the direction in which the crystal conducts best, the ε₂ of the transitions between bands is already over 1 at 0.3 eV, the lowest energy that is looked at, so no onset is given. A clear window, in which it stays under 1 just above the plasmon, is looked for only where the plasmon lies under 5 eV.", "At 633 nm, by axis, ε is −0.74 + 18i along b, 0.96 + 21i at 47° from a and 3.1 + 14i at 21° from c. Depending on the polarisation, the reflectance runs from 45 to 54%, a contrast of 9 points.", "The absorption of a small sphere of it in water has no strong, clear peak between 0.5 and 5 eV, but rises to 42 μm² per μm³ by 5 eV. The sphere's plasmon needs ε₁ near −3.5 and a small ε₂.", "From 0.60 eV to 2.59 eV, ε₁ is negative for one polarisation and positive for another, and that is the widest of several such stretches. But to count as hyperbolic it has to be larger in size than ε₂ in both, and no such range is 0.05 eV wide. Within that stretch it comes nearest at 0.72 eV, where ε is −28 + 61i at 21° from c and 9.1 + 41i at 47° from a.", "The remaining notes are on the crystal's structure and ground state.", "Another structure of this formula, one from Alexandria in space group P4/mbm, lies 43 meV per atom below the crystal."]}, "run_times": {"this_property": ["r²SCAN single point with independent-particle optics (10 atoms, 384 k-points, 192-point k-mesh for the optics, 154 bands, k·p interpolation between the k-points): 33 s on 16 vCPUs (AMD EPYC)."]}}